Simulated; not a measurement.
{"formula": "Sc4MgPdCu2", "space_group": "R-3m", "property": "electric field gradients and quadrupole couplings", "method": {"name": "r²SCAN", "program": "our DFT code", "known_error": "In our tests on 74 crystals, 83 quadrupole couplings of various elements lay typically 10% from the measured ones, and within 25% four times in five, though small ones can be far off."}, "notes": ["The gradients are for atoms at rest. Vzz is the tensor's principal value of largest size. A coupling is the size of eQVzz/h, for the isotope's tabulated quadrupole moment Q (Stone, IAEA, INDC(NDS)-0833, 2021). A site's number counts its element's sites in the structure's order.", "The gradient at Pd is what is left of large parts that cancel. In our repeats of gradients over 0.3 × 10²¹ V/m² that passed our other checks, our DFT code's and VASP's sizes differed by over a quarter at 3 of 36 sites of Pd and 12 of 55 of Pt."], "caution": "Some of these results are doubtful; see the notes after them.", "structure": {"cell": {"a": 4.705, "c": 23.242}, "sites": [["Sc", "6c", 0, 0, 0.1302], ["Sc", "6c", 0, 0, 0.3826], ["Mg", "3a", 0, 0, 0], ["Pd", "3b", 0, 0, 0.5], ["Cu", "6c", 0, 0, 0.2604]], "relaxed_in": "r²SCAN", "starting_structure": "a calculated one from the Alexandria database"}, "values": {"sites": {"Sc1": {"Vzz_1e21_V_per_m2": 0.39, "asymmetry": 0.0, "isotope": "45Sc", "quadrupole_coupling_size_MHz": 2.07, "highest_NQR_line_MHz": 0.444}, "Sc2": {"Vzz_1e21_V_per_m2": -0.57, "asymmetry": 0.0, "isotope": "45Sc", "quadrupole_coupling_size_MHz": 3.03, "highest_NQR_line_MHz": 0.649}, "Mg": {"Vzz_1e21_V_per_m2": -0.71, "asymmetry": 0.0, "isotope": "25Mg", "quadrupole_coupling_size_MHz": 3.44, "highest_NQR_line_MHz": 1.03}, "Pd": {"Vzz_1e21_V_per_m2": 2.96, "asymmetry": 0.0, "isotope": "105Pd", "quadrupole_coupling_size_MHz": 47.3, "highest_NQR_line_MHz": 14.2}, "Cu": {"Vzz_1e21_V_per_m2": 0.79, "asymmetry": 0.0, "Vzz_axis": "along c (towards a neighbouring Sc)", "isotope": "63Cu", "quadrupole_coupling_size_MHz": 4.22, "highest_NQR_line_MHz": 2.11}}}, "ground_state": {"method": "r²SCAN", "program": "our DFT code", "energy_above_hull_meV_per_atom": 49, "magnetic_order": "none"}, "notes_on_the_results": {"notes": ["By Löwdin's projections, Cu's d orbitals hold 9.70 electrons, and dxy + dx²−y² − (dxz + dyz)/2 − dz² is 0.00, with z along the axis of Vzz. These counts move charge from anions to cations, so they compare only between sites with like neighbours, and to about 0.03 electron. A positive imbalance makes Vzz more positive, but uneven p orbitals, which aren't counted, often outweigh it.", "At Sc1, Sc2, Mg and Pd, a coarser mesh of k-points may change the gradient by up to a quarter, or by 0.04 × 10²¹ V/m² where it is small."]}, "run_times": {"this_property": ["Our DFT code, r²SCAN single point with electric field gradients, 2 runs (8 atoms): 10 s (1,372 k-points) and 17 s (2,916 k-points) on 16 vCPUs (AMD EPYC).", "Our DFT code, r²SCAN single point (8 atoms, 784 k-points): 26 s on 4 vCPUs (AMD EPYC).", "Together these used 8.9 vCPU-minutes."]}}